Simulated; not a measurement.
{"formula": "Sr6Ir2In", "space_group": "Immm", "property": "plasma frequency and Fermi velocity", "method": {"name": "r²SCAN", "program": "The DFT code and BoltzTraP2 26.3.1", "known_error": "In our tests on 28 metals, its plasma frequencies missed the measured ones by 13% in the median and were mostly too high, most of all in the magnets Fe and FeSn, at 1.7 and 2.6 times the measured."}, "notes": ["BoltzTraP2 interpolated the bands from 428 irreducible k-points. The sums over the Fermi surface are at 300 K, without spin–orbit coupling. The plasma frequency is Drude's, unscreened. All electrons are taken to have one mean free path λ, which isn't calculated. Correlations that make electrons heavier are left out.", "These are the figures of the magnetic order that is given, and can change much with that order.", "The remaining notes are on the crystal's structure and ground state.", "r²SCAN can give a metal moments that are too large, or that the real one lacks, and can choose the wrong order."], "structure": {"cell": {"a": 10.417, "b": 10.357, "c": 11.369}, "sites": [["Sr", "8l", 0, 0.2914, 0.232], ["Sr", "8m", 0.1908, 0, 0.1751], ["Sr", "8n", 0.2903, 0.3166, 0], ["Ir", "4g", 0, 0.1239, 0], ["Ir", "4i", 0, 0, 0.3897], ["In", "2b", 0, 0.5, 0.5], ["In", "2d", 0.5, 0, 0.5]], "relaxed_in": "r²SCAN", "starting_structure": "a calculated one from the Alexandria database"}, "values": {"plasma_frequency_eV": 1.69, "rms_fermi_velocity_1e5_m_per_s": 3.27, "resistivity_times_mean_free_path_1e-16_ohm_m2": 63.6, "lowest_plasma_frequency_eV": 1.22, "highest_plasma_frequency_eV": 2.1, "resistivity_times_mean_free_path_along_best_axis_1e-16_ohm_m2": 54.6, "resistivity_times_mean_free_path_along_worst_axis_1e-16_ohm_m2": 91.8, "spin_polarisation_of_current_percent": 9}, "ground_state": {"method": "r²SCAN", "program": "dft", "energy_above_hull_meV_per_atom": 62, "magnetic_order": "ferromagnetic"}, "notes_on_the_results": {"notes": ["The plasma frequency is 2.10 eV along b, 1.63 along a and 1.22 along c, with a root mean square of 1.69.", "The resistivity times λ is 54.6 × 10⁻¹⁶ Ω m² along b, 55.6 along a and 91.8 along c, with a harmonic mean of 63.6.", "The mean plasma frequency is 1.24 eV for the majority spin and 1.14 eV for the minority spin, which add in squares. In these sums the two spins have 0.13 and 0.22 states per eV and atom, with root-mean-square velocities of 3.97 and 2.78 × 10⁵ m/s. With one relaxation time, the current's spin polarisation is 9%, in favour of the majority spin.", "The remaining notes are on the crystal's structure and ground state.", "Spin–orbit coupling takes the ground state's density of states at the Fermi level from 0.39 to 0.51 per eV per atom."]}, "run_times": {"this_property": ["r²SCAN single point with band energies, 7 runs (18 atoms, 192 k-points, spin-polarised): from 54 s (bands at 27 k-points) to 6.8 min (bands at 320 k-points) on 16 vCPUs (Intel Xeon), summing to 24 min.", "BoltzTraP2, band interpolation and Boltzmann transport, 4 runs (18 atoms, 18 bands): from 3 s (27 irreducible k-points) to 5 s (428 irreducible k-points) on 4 vCPUs (AMD EPYC), summing to 14 s.", "Together these used 6.4 vCPU-hours."]}}